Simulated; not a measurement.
{"material": "amorphous Sn₀.₇Si₀.₃O₂ on GaN", "family": "amorphous insulators on GaN and silicon carbide", "design": {"channel": "GaN", "host": "Sn", "guest": "Si", "share": 0.3, "nitrogen": 0}, "what": "one periodic stack of amorphous Sn₀.₇Si₀.₃O₂ and GaN(0001), with two interfaces", "formula": "Ga120Sn28H18N120O89Si12", "method": "Quenched from the melt with the learned potential PET-MAD, and partly relaxed in r²SCAN with the channel's inner planes held. The barriers use this stack's line-up, HSE06 edges for the channel, and dielectric-dependent PBE0 edges for the vibrating glass. The channel is two mirrored halves, whose backs are capped with hydrogen and face each other across a gap.", "check_against_measurements": {"summary": "Barriers for holes were compared with 18 photoemission values from three groups, mostly of simple oxides on GaN. A change of insulator within one group's values was 0.63 eV off, against 1.03 eV for predicting no change, but among the metal oxides alone it was hardly better than predicting no change. Barriers for electrons failed the same check (1.6 eV off, no better than no change), and oxynitrides, the interface's own dipole and the other properties are unchecked.", "properties": {"barrier for holes": {"bar": "missed, with an error in a change of 0.63 eV, where 0.5 was allowed and predicting no change gives 1.03", "least_change_taken_as_resolved": "0.65 eV"}}, "failed": {"barrier for electrons": "an error in a change of 1.63 eV, against a bar of 0.50 and 1.60 for predicting no change"}}, "known_limit": "Against 12 measured cases on GaN and SiC, ten of this method's conduction edges were within about 0.8 eV, as often high as low. MgO's was about 3 eV too low, and that of an oxide of Al and Ti 1.5 eV too high. So a change in the barrier for electrons between insulators was no better than predicting none.", "caveats": ["By our own rule, a cell is partly crystallised if its cations' strongest Bragg peak is over half a perfect crystal's. Glassy ones have 0.15 to 0.4 of it, and some lie between.", "The hybrid's gaps of these glasses can miss those of real films by about 2 eV either way. Silica's is 9.9 eV against a measured 8.9 (Afanas'ev and Stesmans, 2000), and MgO's barriers on GaN are 2.3 eV for holes and 0.1 for electrons, against a measured 1.2 and 2.8 (Supardan and colleagues, 2019)."], "quench_ps": 13.8, "partly_crystallised": false, "strongest_bragg_peak_of_the_cations": 0.265, "barriers_ev": {"electrons": -0.459, "holes": 1.705}, "r2scan_gap_at_one_k_point_ev": 1.653, "largest_force_left_ev_angstrom": 0.102, "structure_from_learned_potential": {"lattice_angstrom": [[9.567, 5.524, 0.0], [-9.567, 5.524, 0.0], [0.0, 0.0, 48.014]], "sites_fractional": [["Ga", 0.9971, 0.5035, 0.5856], ["Ga", 0.1636, 0.8342, 0.5847], ["Ga", 0.989, 0.0012, 0.5859], ["Ga", 0.1635, 0.3314, 0.5866], ["Ga", 0.3299, 0.6665, 0.5855], ["Ga", 0.3287, 0.1674, 0.5855], ["Ga", 0.4979, 0.4995, 0.5857], ["Ga", 0.6613, 0.8304, 0.5829], ["Ga", 0.5004, 0.0001, 0.5833], ["Ga", 0.6613, 0.3329, 0.5842], ["Ga", 0.8299, 0.6677, 0.5827], ["Ga", 0.8306, 0.1706, 0.5828], ["N", 0.1642, 0.6675, 0.571], ["N", 0.3317, 0.0008, 0.5721], ["N", 0.1593, 0.1625, 0.5716], ["N", 0.3311, 0.4985, 0.5722], ["N", 0.4963, 0.8318, 0.5702], ["N", 0.495, 0.3331, 0.571], ["N", 0.6629, 0.6647, 0.5704], ["N", 0.8258, 0.0003, 0.5705], ["N", 0.6643, 0.169, 0.57], ["N", 0.8283, 0.4994, 0.5708], ["N", 0.9959, 0.8381, 0.5711], ["N", 0.9993, 0.3381, 0.5717], ["Ga", 0.1666, 0.6666, 0.5308], ["Ga", 0.3329, 0.0003, 0.5309], ["Ga", 0.1656, 0.1661, 0.5312], ["Ga", 0.3331, 0.4996, 0.5314], ["Ga", 0.4991, 0.8326, 0.5302], ["Ga", 0.4992, 0.3334, 0.5307], ["Ga", 0.6657, 0.6657, 0.5301], ["Ga", 0.8328, 0.9999, 0.5302], ["Ga", 0.6664, 0.1672, 0.53], ["Ga", 0.8329, 0.4995, 0.5305], ["Ga", 0.9999, 0.8349, 0.5307], ["Ga", 0.0009, 0.3349, 0.531], ["N", 0.0, 0.5, 0.5169], ["N", 0.1667, 0.8333, 0.5169], ["N", 0.0, 0.0, 0.5169], ["N", 0.1667, 0.3333, 0.5169], ["N", 0.3333, 0.6667, 0.5169], ["N", 0.3333, 0.1667, 0.5169], ["N", 0.5, 0.5, 0.5169], ["N", 0.6667, 0.8333, 0.5169], ["N", 0.5, 0.0, 0.5169], ["N", 0.6667, 0.3333, 0.5169], ["N", 0.8333, 0.6667, 0.5169], ["N", 0.8333, 0.1667, 0.5169], ["Ga", 0.0, 0.5, 0.4762], ["Ga", 0.1667, 0.8333, 0.4762], ["Ga", 0.0, 0.0, 0.4762], ["Ga", 0.1667, 0.3333, 0.4762], ["Ga", 0.3333, 0.6667, 0.4762], ["Ga", 0.3333, 0.1667, 0.4762], ["Ga", 0.5, 0.5, 0.4762], ["Ga", 0.6667, 0.8333, 0.4762], ["Ga", 0.5, 0.0, 0.4762], ["Ga", 0.6667, 0.3333, 0.4762], ["Ga", 0.8333, 0.6667, 0.4762], ["Ga", 0.8333, 0.1667, 0.4762], ["N", 0.1667, 0.6667, 0.4628], ["N", 0.3333, 1.0, 0.4628], ["N", 0.1667, 0.1667, 0.4628], ["N", 0.3333, 0.5, 0.4628], ["N", 0.5, 0.8333, 0.4628], ["N", 0.5, 0.3333, 0.4628], ["N", 0.6667, 0.6667, 0.4628], ["N", 0.8333, 1.0, 0.4628], ["N", 0.6667, 0.1667, 0.4628], ["N", 0.8333, 0.5, 0.4628], ["N", 0.0, 0.8333, 0.4628], ["N", 1.0, 0.3333, 0.4628], ["Ga", 0.1667, 0.6667, 0.4221], ["Ga", 0.3333, 1.0, 0.4221], ["Ga", 0.1667, 0.1667, 0.4221], ["Ga", 0.3333, 0.5, 0.4221], ["Ga", 0.5, 0.8333, 0.4221], ["Ga", 0.5, 0.3333, 0.4221], ["Ga", 0.6667, 0.6667, 0.4221], ["Ga", 0.8333, 1.0, 0.4221], ["Ga", 0.6667, 0.1667, 0.4221], ["Ga", 0.8333, 0.5, 0.4221], ["Ga", 0.0, 0.8333, 0.4221], ["Ga", 1.0, 0.3333, 0.4221], ["N", 0.0, 0.5, 0.4088], ["N", 0.1667, 0.8333, 0.4088], ["N", 0.0, 0.0, 0.4088], ["N", 0.1667, 0.3333, 0.4088], ["N", 0.3333, 0.6667, 0.4088], ["N", 0.3333, 0.1667, 0.4088], ["N", 0.5, 0.5, 0.4088], ["N", 0.6667, 0.8333, 0.4088], ["N", 0.5, 0.0, 0.4088], ["N", 0.6667, 0.3333, 0.4088], ["N", 0.8333, 0.6667, 0.4088], ["N", 0.8333, 0.1667, 0.4088], ["Ga", 0.0, 0.5, 0.368], ["Ga", 0.1667, 0.8333, 0.368], ["Ga", 0.0, 0.0, 0.368], ["Ga", 0.1667, 0.3333, 0.368], ["Ga", 0.3333, 0.6667, 0.368], ["Ga", 0.3333, 0.1667, 0.368], ["Ga", 0.5, 0.5, 0.368], ["Ga", 0.6667, 0.8333, 0.368], ["Ga", 0.5, 0.0, 0.368], ["Ga", 0.6667, 0.3333, 0.368], ["Ga", 0.8333, 0.6667, 0.368], ["Ga", 0.8333, 0.1667, 0.368], ["N", 0.1667, 0.6667, 0.3547], ["N", 0.3333, 1.0, 0.3547], ["N", 0.1667, 0.1667, 0.3547], ["N", 0.3333, 0.5, 0.3547], ["N", 0.5, 0.8333, 0.3547], ["N", 0.5, 0.3333, 0.3547], ["N", 0.6667, 0.6667, 0.3547], ["N", 0.8333, 1.0, 0.3547], ["N", 0.6667, 0.1667, 0.3547], ["N", 0.8333, 0.5, 0.3547], ["N", 0.0, 0.8333, 0.3547], ["N", 1.0, 0.3333, 0.3547], ["H", 0.3333, 1.0, 0.3334], ["H", 0.1667, 0.1667, 0.3334], ["H", 0.3333, 0.5, 0.3334], ["H", 0.5, 0.8333, 0.3334], ["H", 0.6667, 0.6667, 0.3334], ["H", 0.6667, 0.1667, 0.3334], ["H", 0.8333, 0.5, 0.3334], ["H", 0.0, 0.8333, 0.3334], ["H", 1.0, 0.3333, 0.3334], ["Ga", 0.9971, 0.4955, 0.0002], ["Ga", 0.167, 0.8276, 0.9991], ["Ga", 0.998, 0.9963, 0.0015], ["Ga", 0.1618, 0.33, 0.9997], ["Ga", 0.3323, 0.6652, 0.0], ["Ga", 0.3308, 0.1643, 0.9995], ["Ga", 0.4987, 0.4994, 0.9988], ["Ga", 0.6696, 0.8361, 0.9978], ["Ga", 0.5013, 0.003, 0.0012], ["Ga", 0.6671, 0.3336, 0.0024], ["Ga", 0.8297, 0.6631, 0.9988], ["Ga", 0.8252, 0.1647, 0.0037], ["N", 0.1647, 0.6632, 0.0137], ["N", 0.3302, 0.9977, 0.013], ["N", 0.1654, 0.165, 0.0131], ["N", 0.3301, 0.4963, 0.0125], ["N", 0.5025, 0.835, 0.0124], ["N", 0.4962, 0.3305, 0.0132], ["N", 0.664, 0.668, 0.0128], ["N", 0.833, 0.9997, 0.014], ["N", 0.6613, 0.1665, 0.0164], ["N", 0.8333, 0.5002, 0.0141], ["N", 0.0002, 0.8292, 0.0125], ["N", 0.998, 0.3294, 0.0143], ["Ga", 0.1665, 0.6663, 0.0539], ["Ga", 0.3326, 0.9997, 0.0537], ["Ga", 0.1668, 0.1669, 0.0539], ["Ga", 0.3332, 0.4994, 0.0534], ["Ga", 0.5011, 0.8337, 0.0534], ["Ga", 0.4992, 0.333, 0.0538], ["Ga", 0.6664, 0.6671, 0.0533], ["Ga", 0.8328, 0.999, 0.0543], ["Ga", 0.6657, 0.1667, 0.0556], ["Ga", 0.834, 0.5006, 0.0542], ["Ga", 0.0002, 0.8317, 0.0535], ["Ga", 0.0005, 0.3335, 0.0544], ["N", 0.0, 0.5, 0.0674], ["N", 0.1667, 0.8333, 0.0674], ["N", 0.0, 0.0, 0.0674], ["N", 0.1667, 0.3333, 0.0674], ["N", 0.3333, 0.6667, 0.0674], ["N", 0.3333, 0.1667, 0.0674], ["N", 0.5, 0.5, 0.0674], ["N", 0.6667, 0.8333, 0.0674], ["N", 0.5, 0.0, 0.0674], ["N", 0.6667, 0.3333, 0.0674], ["N", 0.8333, 0.6667, 0.0674], ["N", 0.8333, 0.1667, 0.0674], ["Ga", 0.0, 0.5, 0.1082], ["Ga", 0.1667, 0.8333, 0.1082], ["Ga", 0.0, 0.0, 0.1082], ["Ga", 0.1667, 0.3333, 0.1082], ["Ga", 0.3333, 0.6667, 0.1082], ["Ga", 0.3333, 0.1667, 0.1082], ["Ga", 0.5, 0.5, 0.1082], ["Ga", 0.6667, 0.8333, 0.1082], ["Ga", 0.5, 0.0, 0.1082], ["Ga", 0.6667, 0.3333, 0.1082], ["Ga", 0.8333, 0.6667, 0.1082], ["Ga", 0.8333, 0.1667, 0.1082], ["N", 0.1667, 0.6667, 0.1215], ["N", 0.3333, 1.0, 0.1215], ["N", 0.1667, 0.1667, 0.1215], ["N", 0.3333, 0.5, 0.1215], ["N", 0.5, 0.8333, 0.1215], ["N", 0.5, 0.3333, 0.1215], ["N", 0.6667, 0.6667, 0.1215], ["N", 0.8333, 1.0, 0.1215], ["N", 0.6667, 0.1667, 0.1215], ["N", 0.8333, 0.5, 0.1215], ["N", 0.0, 0.8333, 0.1215], ["N", 1.0, 0.3333, 0.1215], ["Ga", 0.1667, 0.6667, 0.1623], ["Ga", 0.3333, 1.0, 0.1623], ["Ga", 0.1667, 0.1667, 0.1623], ["Ga", 0.3333, 0.5, 0.1623], ["Ga", 0.5, 0.8333, 0.1623], ["Ga", 0.5, 0.3333, 0.1623], ["Ga", 0.6667, 0.6667, 0.1623], ["Ga", 0.8333, 1.0, 0.1623], ["Ga", 0.6667, 0.1667, 0.1623], ["Ga", 0.8333, 0.5, 0.1623], ["Ga", 0.0, 0.8333, 0.1623], ["Ga", 1.0, 0.3333, 0.1623], ["N", 0.0, 0.5, 0.1756], ["N", 0.1667, 0.8333, 0.1756], ["N", 0.0, 0.0, 0.1756], ["N", 0.1667, 0.3333, 0.1756], ["N", 0.3333, 0.6667, 0.1756], ["N", 0.3333, 0.1667, 0.1756], ["N", 0.5, 0.5, 0.1756], ["N", 0.6667, 0.8333, 0.1756], ["N", 0.5, 0.0, 0.1756], ["N", 0.6667, 0.3333, 0.1756], ["N", 0.8333, 0.6667, 0.1756], ["N", 0.8333, 0.1667, 0.1756], ["Ga", 0.0, 0.5, 0.2164], ["Ga", 0.1667, 0.8333, 0.2164], ["Ga", 0.0, 0.0, 0.2164], ["Ga", 0.1667, 0.3333, 0.2164], ["Ga", 0.3333, 0.6667, 0.2164], ["Ga", 0.3333, 0.1667, 0.2164], ["Ga", 0.5, 0.5, 0.2164], ["Ga", 0.6667, 0.8333, 0.2164], ["Ga", 0.5, 0.0, 0.2164], ["Ga", 0.6667, 0.3333, 0.2164], ["Ga", 0.8333, 0.6667, 0.2164], ["Ga", 0.8333, 0.1667, 0.2164], ["N", 0.1667, 0.6667, 0.2297], ["N", 0.3333, 1.0, 0.2297], ["N", 0.1667, 0.1667, 0.2297], ["N", 0.3333, 0.5, 0.2297], ["N", 0.5, 0.8333, 0.2297], ["N", 0.5, 0.3333, 0.2297], ["N", 0.6667, 0.6667, 0.2297], ["N", 0.8333, 1.0, 0.2297], ["N", 0.6667, 0.1667, 0.2297], ["N", 0.8333, 0.5, 0.2297], ["N", 0.0, 0.8333, 0.2297], ["N", 1.0, 0.3333, 0.2297], ["H", 0.3333, 1.0, 0.2509], ["H", 0.1667, 0.1667, 0.2509], ["H", 0.3333, 0.5, 0.2509], ["H", 0.5, 0.8333, 0.2509], ["H", 0.6667, 0.6667, 0.2509], ["H", 0.6667, 0.1667, 0.2509], ["H", 0.8333, 0.5, 0.2509], ["H", 0.0, 0.8333, 0.2509], ["H", 1.0, 0.3333, 0.2509], ["O", 0.5405, 0.6425, 0.7958], ["O", 0.6728, 0.5025, 0.6688], ["Si", 0.9926, 0.6805, 0.6333], ["O", 0.1892, 0.9131, 0.7135], ["Sn", 0.6563, 0.4992, 0.9414], ["Si", 0.8506, 0.9393, 0.942], ["O", 0.9901, 0.6834, 0.8788], ["O", 0.3172, 0.9896, 0.7899], ["O", 0.5524, 0.8834, 0.7226], ["O", 0.5352, 0.5017, 0.6239], ["Sn", 0.8274, 0.1998, 0.8828], ["Sn", 0.2019, 0.3699, 0.75], ["O", 0.9787, 0.168, 0.6667], ["Sn", 0.6564, 0.8482, 0.7977], ["Sn", 0.3699, 0.8888, 0.7064], ["O", 0.343, 0.3978, 0.7854], ["Sn", 0.027, 0.4379, 0.7947], ["O", 0.2947, 0.1384, 0.9601], ["O", 0.5552, 0.7184, 0.6733], ["Sn", 0.3493, 0.0214, 0.9353], ["O", 0.007, 0.0841, 0.8162], ["O", 0.5362, 0.9946, 0.6207], ["Sn", 0.1772, 0.1956, 0.6501], ["O", 0.9406, 0.5253, 0.8164], ["O", 0.4801, 0.4067, 0.9024], ["Sn", 0.5224, 0.529, 0.7613], ["O", 0.6662, 0.2354, 0.7684], ["O", 0.8159, 0.8118, 0.6754], ["O", 0.6736, 0.3385, 0.9634], ["Sn", 0.9352, 0.2675, 0.6983], ["Si", 0.8656, 0.0786, 0.6419], ["O", 0.52, 0.0596, 0.9641], ["O", 0.5096, 0.0202, 0.8273], ["Sn", 0.9625, 0.3105, 0.9429], ["O", 0.9879, 0.4712, 0.7062], ["O", 0.9549, 0.906, 0.857], ["O", 0.3854, 0.4526, 0.7317], ["Si", 0.1681, 0.5275, 0.8958], ["O", 0.9125, 0.6601, 0.7173], ["O", 0.3502, 0.3779, 0.8548], ["O", 0.3412, 0.6763, 0.9626], ["Si", 0.2726, 0.7393, 0.9423], ["O", 0.8174, 0.3103, 0.6707], ["Sn", 0.6801, 0.6673, 0.647], ["O", 0.7425, 0.4724, 0.909], ["O", 0.0245, 0.3737, 0.9016], ["O", 0.2544, 0.701, 0.72], ["O", 0.4639, 0.1454, 0.8691], ["O", 0.7627, 0.0177, 0.773], ["O", 0.8458, 0.6821, 0.6223], ["O", 0.9068, 0.4646, 0.7618], ["O", 0.4945, 0.4796, 0.9613], ["O", 0.1261, 0.8186, 0.6219], ["O", 0.1674, 0.5335, 0.7634], ["Sn", 0.9901, 0.8476, 0.8925], ["Sn", 0.2258, 0.9746, 0.7542], ["Si", 0.6526, 0.1954, 0.9466], ["O", 0.1254, 0.0131, 0.6663], ["O", 0.0573, 0.7711, 0.7615], ["O", 0.9915, 0.982, 0.9623], ["Sn", 0.0721, 0.6154, 0.7373], ["O", 0.344, 0.3269, 0.6711], ["Si", 0.3094, 0.7241, 0.8495], ["O", 0.7427, 0.9206, 0.8336], ["O", 0.3369, 0.6775, 0.6229], ["O", 0.3714, 0.8649, 0.8682], ["O", 0.328, 0.1882, 0.6233], ["O", 0.1657, 0.6225, 0.9208], ["Sn", 0.9667, 0.0607, 0.7766], ["O", 0.782, 0.1143, 0.7196], ["O", 0.4194, 0.6706, 0.8428], ["Sn", 0.8678, 0.5359, 0.8525], ["O", 0.6605, 0.6974, 0.7372], ["O", 0.9791, 0.5368, 0.6224], ["O", 0.9354, 0.1302, 0.8651], ["O", 0.9263, 0.1006, 0.9273], ["Si", 0.7377, 0.3883, 0.754], ["O", 0.8423, 0.8368, 0.9171], ["Sn", 0.4956, 0.8176, 0.6438], ["O", 0.2082, 0.242, 0.9011], ["Sn", 0.6289, 0.0573, 0.749], ["O", 0.5275, 0.1909, 0.6713], ["O", 0.4194, 0.9055, 0.6684], ["O", 0.4292, 0.0264, 0.7379], ["Sn", 0.6953, 0.8447, 0.7045], ["O", 0.1571, 0.9812, 0.916], ["O", 0.7125, 0.8797, 0.9604], ["Si", 0.3361, 0.3853, 0.8885], ["O", 0.3045, 0.5095, 0.8976], ["O", 0.6487, 0.7996, 0.6213], ["O", 0.9429, 0.0132, 0.6237], ["O", 0.125, 0.2922, 0.9607], ["O", 0.1505, 0.4339, 0.8228], ["O", 0.6711, 0.4858, 0.8516], ["Sn", 0.6522, 0.1597, 0.6471], ["O", 0.5017, 0.894, 0.7827], ["Sn", 0.5963, 0.3376, 0.8822], ["Sn", 0.8541, 0.735, 0.7507], ["O", 0.7858, 0.3367, 0.8659], ["O", 0.2091, 0.827, 0.961], ["O", 0.173, 0.6009, 0.866], ["O", 0.9056, 0.9059, 0.7242], ["O", 0.6976, 0.5091, 0.7664], ["O", 0.0219, 0.2663, 0.7732], ["O", 0.6372, 0.0427, 0.8768], ["O", 0.8237, 0.1737, 0.6218], ["O", 0.7748, 0.2365, 0.9212], ["Sn", 0.8234, 0.4843, 0.6885], ["O", 0.0049, 0.4802, 0.963], ["O", 0.8447, 0.8423, 0.7835], ["O", 0.5321, 0.1875, 0.9226], ["O", 0.146, 0.0999, 0.7588], ["O", 0.1005, 0.2824, 0.716], ["O", 0.8138, 0.6525, 0.9615], ["Sn", 0.3493, 0.4887, 0.8227], ["O", 0.6373, 0.3042, 0.6221], ["O", 0.7068, 0.376, 0.7214], ["O", 0.3787, 0.8702, 0.9229], ["O", 0.142, 0.3101, 0.6235], ["O", 0.2792, 0.7708, 0.8188], ["O", 0.9789, 0.6797, 0.6674], ["Si", 0.4996, 0.0233, 0.8614], ["Sn", 0.0101, 0.8633, 0.691], ["Sn", 0.1414, 0.1459, 0.9364], ["O", 0.7165, 0.0043, 0.6605], ["Si", 0.397, 0.9185, 0.8043], ["O", 0.7887, 0.1831, 0.967], ["Sn", 0.4946, 0.3255, 0.6494], ["Si", 0.908, 0.0091, 0.8427]]}, "structure_after_r2scan": {"lattice_angstrom": [[9.567, 5.524, 0.0], [-9.567, 5.524, 0.0], [0.0, 0.0, 48.014]], "sites_fractional": [["Ga", 0.9998, 0.503, 0.5851], ["Ga", 0.1663, 0.8338, 0.5834], ["Ga", 0.9917, 0.9999, 0.5852], ["Ga", 0.1678, 0.3318, 0.5861], ["Ga", 0.3315, 0.6645, 0.5847], ["Ga", 0.3318, 0.1667, 0.5852], ["Ga", 0.5004, 0.4986, 0.5854], ["Ga", 0.6629, 0.8296, 0.5831], ["Ga", 0.5025, 0.9981, 0.5847], ["Ga", 0.6637, 0.3315, 0.5844], ["Ga", 0.8323, 0.6672, 0.582], ["Ga", 0.8343, 0.1693, 0.5825], ["N", 0.1663, 0.6663, 0.5705], ["N", 0.336, 0.0011, 0.5722], ["N", 0.1626, 0.162, 0.5717], ["N", 0.3343, 0.4977, 0.5718], ["N", 0.4985, 0.8321, 0.5705], ["N", 0.4987, 0.3323, 0.5712], ["N", 0.6648, 0.6644, 0.5705], ["N", 0.8276, 0.9991, 0.5704], ["N", 0.6662, 0.1672, 0.571], ["N", 0.8295, 0.4976, 0.5709], ["N", 0.9981, 0.8374, 0.5706], ["N", 0.0023, 0.3371, 0.5718], ["Ga", 0.1668, 0.6663, 0.5303], ["Ga", 0.334, 0.0005, 0.5308], ["Ga", 0.166, 0.166, 0.5309], ["Ga", 0.3335, 0.4995, 0.531], ["Ga", 0.4994, 0.8331, 0.5302], ["Ga", 0.4999, 0.3335, 0.5306], ["Ga", 0.6659, 0.6659, 0.53], ["Ga", 0.8328, 0.9996, 0.53], ["Ga", 0.6663, 0.1667, 0.5302], ["Ga", 0.8329, 0.4991, 0.5303], ["Ga", 0.0001, 0.8348, 0.5302], ["Ga", 0.0015, 0.3349, 0.5308], ["N", 0.0, 0.5, 0.5169], ["N", 0.1667, 0.8333, 0.5169], ["N", 0.0, 0.0, 0.5169], ["N", 0.1667, 0.3333, 0.5169], ["N", 0.3333, 0.6667, 0.5169], ["N", 0.3333, 0.1667, 0.5169], ["N", 0.5, 0.5, 0.5169], ["N", 0.6667, 0.8333, 0.5169], ["N", 0.5, 0.0, 0.5169], ["N", 0.6667, 0.3333, 0.5169], ["N", 0.8333, 0.6667, 0.5169], ["N", 0.8333, 0.1667, 0.5169], ["Ga", 0.0, 0.5, 0.4762], ["Ga", 0.1667, 0.8333, 0.4762], ["Ga", 0.0, 0.0, 0.4762], ["Ga", 0.1667, 0.3333, 0.4762], ["Ga", 0.3333, 0.6667, 0.4762], ["Ga", 0.3333, 0.1667, 0.4762], ["Ga", 0.5, 0.5, 0.4762], ["Ga", 0.6667, 0.8333, 0.4762], ["Ga", 0.5, 0.0, 0.4762], ["Ga", 0.6667, 0.3333, 0.4762], ["Ga", 0.8333, 0.6667, 0.4762], ["Ga", 0.8333, 0.1667, 0.4762], ["N", 0.1667, 0.6667, 0.4628], ["N", 0.3333, 1.0, 0.4628], ["N", 0.1667, 0.1667, 0.4628], ["N", 0.3333, 0.5, 0.4628], ["N", 0.5, 0.8333, 0.4628], ["N", 0.5, 0.3333, 0.4628], ["N", 0.6667, 0.6667, 0.4628], ["N", 0.8333, 1.0, 0.4628], ["N", 0.6667, 0.1667, 0.4628], ["N", 0.8333, 0.5, 0.4628], ["N", 0.0, 0.8333, 0.4628], ["N", 1.0, 0.3333, 0.4628], ["Ga", 0.1667, 0.6667, 0.4221], ["Ga", 0.3333, 1.0, 0.4221], ["Ga", 0.1667, 0.1667, 0.4221], ["Ga", 0.3333, 0.5, 0.4221], ["Ga", 0.5, 0.8333, 0.4221], ["Ga", 0.5, 0.3333, 0.4221], ["Ga", 0.6667, 0.6667, 0.4221], ["Ga", 0.8333, 1.0, 0.4221], ["Ga", 0.6667, 0.1667, 0.4221], ["Ga", 0.8333, 0.5, 0.4221], ["Ga", 0.0, 0.8333, 0.4221], ["Ga", 1.0, 0.3333, 0.4221], ["N", 0.0, 0.5, 0.4088], ["N", 0.1667, 0.8333, 0.4088], ["N", 0.0, 0.0, 0.4088], ["N", 0.1667, 0.3333, 0.4088], ["N", 0.3333, 0.6667, 0.4088], ["N", 0.3333, 0.1667, 0.4088], ["N", 0.5, 0.5, 0.4088], ["N", 0.6667, 0.8333, 0.4088], ["N", 0.5, 0.0, 0.4088], ["N", 0.6667, 0.3333, 0.4088], ["N", 0.8333, 0.6667, 0.4088], ["N", 0.8333, 0.1667, 0.4088], ["Ga", 0.0, 0.5, 0.368], ["Ga", 0.1667, 0.8333, 0.368], ["Ga", 0.0, 0.0, 0.368], ["Ga", 0.1667, 0.3333, 0.368], ["Ga", 0.3333, 0.6667, 0.368], ["Ga", 0.3333, 0.1667, 0.368], ["Ga", 0.5, 0.5, 0.368], ["Ga", 0.6667, 0.8333, 0.368], ["Ga", 0.5, 0.0, 0.368], ["Ga", 0.6667, 0.3333, 0.368], ["Ga", 0.8333, 0.6667, 0.368], ["Ga", 0.8333, 0.1667, 0.368], ["N", 0.1667, 0.6667, 0.3547], ["N", 0.3333, 1.0, 0.3547], ["N", 0.1667, 0.1667, 0.3547], ["N", 0.3333, 0.5, 0.3547], ["N", 0.5, 0.8333, 0.3547], ["N", 0.5, 0.3333, 0.3547], ["N", 0.6667, 0.6667, 0.3547], ["N", 0.8333, 1.0, 0.3547], ["N", 0.6667, 0.1667, 0.3547], ["N", 0.8333, 0.5, 0.3547], ["N", 0.0, 0.8333, 0.3547], ["N", 1.0, 0.3333, 0.3547], ["H", 0.3333, 1.0, 0.3334], ["H", 0.1667, 0.1667, 0.3334], ["H", 0.3333, 0.5, 0.3334], ["H", 0.5, 0.8333, 0.3334], ["H", 0.6667, 0.6667, 0.3334], ["H", 0.6667, 0.1667, 0.3334], ["H", 0.8333, 0.5, 0.3334], ["H", 0.0, 0.8333, 0.3334], ["H", 1.0, 0.3333, 0.3334], ["Ga", 0.0002, 0.4979, 0.9999], ["Ga", 0.1701, 0.83, 0.9989], ["Ga", 0.0011, 0.9984, 0.0012], ["Ga", 0.1649, 0.3322, 0.9997], ["Ga", 0.3353, 0.6675, 0.9995], ["Ga", 0.3339, 0.1668, 0.9996], ["Ga", 0.502, 0.5015, 0.9985], ["Ga", 0.6735, 0.8384, 0.9974], ["Ga", 0.5047, 0.0055, 0.001], ["Ga", 0.6697, 0.3357, 0.0022], ["Ga", 0.8331, 0.6657, 0.999], ["Ga", 0.8283, 0.167, 0.0032], ["N", 0.1678, 0.6655, 0.0134], ["N", 0.3334, 0.0, 0.0128], ["N", 0.1682, 0.1671, 0.0129], ["N", 0.3332, 0.4986, 0.0121], ["N", 0.5058, 0.8371, 0.0119], ["N", 0.4992, 0.3327, 0.013], ["N", 0.667, 0.6703, 0.0126], ["N", 0.8362, 0.0021, 0.0136], ["N", 0.6648, 0.1691, 0.016], ["N", 0.8362, 0.5019, 0.0139], ["N", 0.0036, 0.832, 0.0124], ["N", 0.0008, 0.3315, 0.0141], ["Ga", 0.1667, 0.6666, 0.0538], ["Ga", 0.3331, 0.9999, 0.0537], ["Ga", 0.1671, 0.1672, 0.0539], ["Ga", 0.3336, 0.4999, 0.0533], ["Ga", 0.5016, 0.8339, 0.0533], ["Ga", 0.4996, 0.3334, 0.0538], ["Ga", 0.6666, 0.6675, 0.0533], ["Ga", 0.8331, 0.9995, 0.0542], ["Ga", 0.666, 0.167, 0.0555], ["Ga", 0.8343, 0.5008, 0.0541], ["Ga", 0.0005, 0.8322, 0.0535], ["Ga", 0.0007, 0.3337, 0.0543], ["N", 0.0, 0.5, 0.0674], ["N", 0.1667, 0.8333, 0.0674], ["N", 0.0, 0.0, 0.0674], ["N", 0.1667, 0.3333, 0.0674], ["N", 0.3333, 0.6667, 0.0674], ["N", 0.3333, 0.1667, 0.0674], ["N", 0.5, 0.5, 0.0674], ["N", 0.6667, 0.8333, 0.0674], ["N", 0.5, 0.0, 0.0674], ["N", 0.6667, 0.3333, 0.0674], ["N", 0.8333, 0.6667, 0.0674], ["N", 0.8333, 0.1667, 0.0674], ["Ga", 0.0, 0.5, 0.1082], ["Ga", 0.1667, 0.8333, 0.1082], ["Ga", 0.0, 0.0, 0.1082], ["Ga", 0.1667, 0.3333, 0.1082], ["Ga", 0.3333, 0.6667, 0.1082], ["Ga", 0.3333, 0.1667, 0.1082], ["Ga", 0.5, 0.5, 0.1082], ["Ga", 0.6667, 0.8333, 0.1082], ["Ga", 0.5, 0.0, 0.1082], ["Ga", 0.6667, 0.3333, 0.1082], ["Ga", 0.8333, 0.6667, 0.1082], ["Ga", 0.8333, 0.1667, 0.1082], ["N", 0.1667, 0.6667, 0.1215], ["N", 0.3333, 1.0, 0.1215], ["N", 0.1667, 0.1667, 0.1215], ["N", 0.3333, 0.5, 0.1215], ["N", 0.5, 0.8333, 0.1215], ["N", 0.5, 0.3333, 0.1215], ["N", 0.6667, 0.6667, 0.1215], ["N", 0.8333, 1.0, 0.1215], ["N", 0.6667, 0.1667, 0.1215], ["N", 0.8333, 0.5, 0.1215], ["N", 0.0, 0.8333, 0.1215], ["N", 1.0, 0.3333, 0.1215], ["Ga", 0.1667, 0.6667, 0.1623], ["Ga", 0.3333, 1.0, 0.1623], ["Ga", 0.1667, 0.1667, 0.1623], ["Ga", 0.3333, 0.5, 0.1623], ["Ga", 0.5, 0.8333, 0.1623], ["Ga", 0.5, 0.3333, 0.1623], ["Ga", 0.6667, 0.6667, 0.1623], ["Ga", 0.8333, 1.0, 0.1623], ["Ga", 0.6667, 0.1667, 0.1623], ["Ga", 0.8333, 0.5, 0.1623], ["Ga", 0.0, 0.8333, 0.1623], ["Ga", 1.0, 0.3333, 0.1623], ["N", 0.0, 0.5, 0.1756], ["N", 0.1667, 0.8333, 0.1756], ["N", 0.0, 0.0, 0.1756], ["N", 0.1667, 0.3333, 0.1756], ["N", 0.3333, 0.6667, 0.1756], ["N", 0.3333, 0.1667, 0.1756], ["N", 0.5, 0.5, 0.1756], ["N", 0.6667, 0.8333, 0.1756], ["N", 0.5, 0.0, 0.1756], ["N", 0.6667, 0.3333, 0.1756], ["N", 0.8333, 0.6667, 0.1756], ["N", 0.8333, 0.1667, 0.1756], ["Ga", 0.0, 0.5, 0.2164], ["Ga", 0.1667, 0.8333, 0.2164], ["Ga", 0.0, 0.0, 0.2164], ["Ga", 0.1667, 0.3333, 0.2164], ["Ga", 0.3333, 0.6667, 0.2164], ["Ga", 0.3333, 0.1667, 0.2164], ["Ga", 0.5, 0.5, 0.2164], ["Ga", 0.6667, 0.8333, 0.2164], ["Ga", 0.5, 0.0, 0.2164], ["Ga", 0.6667, 0.3333, 0.2164], ["Ga", 0.8333, 0.6667, 0.2164], ["Ga", 0.8333, 0.1667, 0.2164], ["N", 0.1667, 0.6667, 0.2297], ["N", 0.3333, 1.0, 0.2297], ["N", 0.1667, 0.1667, 0.2297], ["N", 0.3333, 0.5, 0.2297], ["N", 0.5, 0.8333, 0.2297], ["N", 0.5, 0.3333, 0.2297], ["N", 0.6667, 0.6667, 0.2297], ["N", 0.8333, 1.0, 0.2297], ["N", 0.6667, 0.1667, 0.2297], ["N", 0.8333, 0.5, 0.2297], ["N", 0.0, 0.8333, 0.2297], ["N", 1.0, 0.3333, 0.2297], ["H", 0.3333, 1.0, 0.2509], ["H", 0.1667, 0.1667, 0.2509], ["H", 0.3333, 0.5, 0.2509], ["H", 0.5, 0.8333, 0.2509], ["H", 0.6667, 0.6667, 0.2509], ["H", 0.6667, 0.1667, 0.2509], ["H", 0.8333, 0.5, 0.2509], ["H", 0.0, 0.8333, 0.2509], ["H", 1.0, 0.3333, 0.2509], ["O", 0.561, 0.663, 0.7945], ["O", 0.6825, 0.499, 0.6678], ["Si", 0.9985, 0.6826, 0.632], ["O", 0.2179, 0.9828, 0.7085], ["Sn", 0.6659, 0.5055, 0.9415], ["Si", 0.8587, 0.9438, 0.9415], ["O", 0.0002, 0.6998, 0.874], ["O", 0.3393, 0.0058, 0.7867], ["O", 0.5911, 0.9261, 0.7183], ["O", 0.5413, 0.4978, 0.6237], ["Sn", 0.8389, 0.2161, 0.8822], ["Sn", 0.2266, 0.356, 0.7484], ["O", 0.9942, 0.1777, 0.6663], ["Sn", 0.6754, 0.87, 0.7966], ["Sn", 0.4026, 0.9744, 0.699], ["O", 0.3705, 0.411, 0.7858], ["Sn", 0.0572, 0.4582, 0.7904], ["O", 0.3025, 0.1452, 0.9599], ["O", 0.5593, 0.7143, 0.6728], ["Sn", 0.3581, 0.0277, 0.9353], ["O", 0.0302, 0.0992, 0.8149], ["O", 0.538, 0.9921, 0.6231], ["Sn", 0.19, 0.2001, 0.6498], ["O", 0.9536, 0.5255, 0.8132], ["O", 0.4914, 0.4205, 0.9011], ["Sn", 0.5444, 0.5417, 0.7615], ["O", 0.6959, 0.2631, 0.7684], ["O", 0.8213, 0.8101, 0.6743], ["O", 0.6792, 0.3425, 0.963], ["Sn", 0.9665, 0.2965, 0.6972], ["Si", 0.8786, 0.0825, 0.6423], ["O", 0.5263, 0.0634, 0.9637], ["O", 0.5264, 0.0363, 0.8254], ["Sn", 0.9701, 0.3165, 0.9424], ["O", 0.0269, 0.5071, 0.703], ["O", 0.9805, 0.942, 0.8586], ["O", 0.4138, 0.4459, 0.7316], ["Si", 0.1771, 0.539, 0.8947], ["O", 0.9371, 0.687, 0.715], ["O", 0.36, 0.3902, 0.8543], ["O", 0.3413, 0.6781, 0.962], ["Si", 0.2759, 0.7448, 0.9418], ["O", 0.8309, 0.3234, 0.6709], ["Sn", 0.6845, 0.6662, 0.6463], ["O", 0.7523, 0.4848, 0.9085], ["O", 0.034, 0.3842, 0.9007], ["O", 0.2858, 0.8194, 0.7315], ["O", 0.4831, 0.1659, 0.8666], ["O", 0.784, 0.0401, 0.772], ["O", 0.8509, 0.6838, 0.6215], ["O", 0.9381, 0.4911, 0.7588], ["O", 0.5021, 0.4844, 0.9608], ["O", 0.134, 0.8176, 0.6205], ["O", 0.1967, 0.5482, 0.7583], ["Sn", 0.0004, 0.8567, 0.8918], ["Sn", 0.2494, 0.9816, 0.7506], ["Si", 0.6594, 0.2, 0.9461], ["O", 0.1207, 0.0052, 0.6601], ["O", 0.0679, 0.7942, 0.76], ["O", 0.9995, 0.9893, 0.9619], ["Sn", 0.108, 0.6434, 0.7357], ["O", 0.3574, 0.3148, 0.6727], ["Si", 0.3251, 0.74, 0.8481], ["O", 0.765, 0.9378, 0.8323], ["O", 0.338, 0.6663, 0.6221], ["O", 0.3858, 0.8828, 0.8663], ["O", 0.3403, 0.1906, 0.6233], ["O", 0.169, 0.6312, 0.9197], ["Sn", 0.9854, 0.0752, 0.7757], ["O", 0.8244, 0.1786, 0.7233], ["O", 0.4383, 0.6895, 0.8419], ["Sn", 0.8811, 0.5457, 0.8486], ["O", 0.6729, 0.707, 0.7357], ["O", 0.9816, 0.5361, 0.622], ["O", 0.9517, 0.1663, 0.8602], ["O", 0.9344, 0.1047, 0.9261], ["Si", 0.7669, 0.4125, 0.7533], ["O", 0.8517, 0.8402, 0.9167], ["Sn", 0.4875, 0.8068, 0.6443], ["O", 0.2192, 0.253, 0.9012], ["Sn", 0.6558, 0.0862, 0.7474], ["O", 0.5197, 0.1521, 0.6719], ["O", 0.3735, 0.8366, 0.6719], ["O", 0.4734, 0.0844, 0.734], ["Sn", 0.7014, 0.8454, 0.7029], ["O", 0.1681, 0.9906, 0.9151], ["O", 0.7208, 0.883, 0.96], ["Si", 0.3449, 0.396, 0.8881], ["O", 0.3125, 0.5199, 0.897], ["O", 0.6479, 0.7978, 0.6216], ["O", 0.9465, 0.0145, 0.6228], ["O", 0.1309, 0.2969, 0.9603], ["O", 0.18, 0.4641, 0.8194], ["O", 0.6859, 0.5023, 0.8494], ["Sn", 0.6731, 0.1623, 0.6475], ["O", 0.5219, 0.9116, 0.7808], ["Sn", 0.6104, 0.3569, 0.8806], ["Sn", 0.8709, 0.7531, 0.7492], ["O", 0.7997, 0.3538, 0.8648], ["O", 0.2143, 0.8332, 0.9606], ["O", 0.1888, 0.6161, 0.8649], ["O", 0.9146, 0.9216, 0.7218], ["O", 0.727, 0.5339, 0.7656], ["O", 0.048, 0.2825, 0.7712], ["O", 0.652, 0.0576, 0.8749], ["O", 0.8337, 0.1761, 0.622], ["O", 0.784, 0.2457, 0.9207], ["Sn", 0.8484, 0.506, 0.6879], ["O", 0.0113, 0.4847, 0.9626], ["O", 0.859, 0.8593, 0.7816], ["O", 0.5399, 0.1907, 0.9218], ["O", 0.1676, 0.1221, 0.7567], ["O", 0.1382, 0.3142, 0.7117], ["O", 0.822, 0.658, 0.9616], ["Sn", 0.3739, 0.5077, 0.8223], ["O", 0.6418, 0.2973, 0.6236], ["O", 0.7334, 0.4033, 0.7207], ["O", 0.3829, 0.8745, 0.9222], ["O", 0.1611, 0.3177, 0.6234], ["O", 0.2976, 0.7869, 0.8169], ["O", 0.9887, 0.6887, 0.6658], ["Si", 0.5153, 0.0407, 0.8595], ["Sn", 0.02, 0.8767, 0.6896], ["Sn", 0.1497, 0.1525, 0.9361], ["O", 0.732, 0.0114, 0.6617], ["Si", 0.4156, 0.934, 0.8023], ["O", 0.7949, 0.1873, 0.9662], ["Sn", 0.5059, 0.3235, 0.6493], ["Si", 0.9297, 0.0344, 0.8417]]}, "definitions": "The barrier for holes is the channel's valence edge less the insulator's, and that for electrons is the insulator's conduction edge less the channel's. By our own rule, the glass's valence edge passes over one filled level for every 20 anions, which in oxides usually puts it 0.2 to 0.7 eV under the highest, and with nitrogen can put it further. Its conduction edge passes over up to as many empty levels that are spread over fewer than ten atoms.", "run_times": ["r²SCAN and HSE06 on the channel's crystal (4 atoms): 11 s on 16 vCPUs (Intel Xeon).", "melt, quench and vibrations of the glass with PET-MAD, 6 runs (111 atoms): 2,125 to 2,832 s each on 4 vCPUs (AMD EPYC).", "r²SCAN relaxation of the glass in the DFT code, 6 runs (111 atoms): 274 to 1,076 s each on 16 vCPUs (AMD EPYC, Intel Xeon).", "levels of the glass in the DFT code, once with HSE06 and twice with dielectric-dependent PBE0, 6 runs (111 atoms): 330 to 627 s each on 16 vCPUs (AMD EPYC, Intel Xeon).", "melt and quench of the insulator on the channel with PET-MAD, 10 runs (297 atoms): 1,332 to 1,778 s each on 16 vCPUs (AMD EPYC).", "r²SCAN relaxation of the stack in the DFT code, 10 runs (387 atoms): 446 to 1,909 s each on 16 vCPUs (AMD EPYC, Intel Xeon)."]}